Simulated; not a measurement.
{"formula": "IrIn2", "space_group": "Fddd", "property": "vacancy", "of": {"defect": "In vacancy", "site": ["In", "16g", 0.125, 0.125, 0.5389], "charge": 0}, "method": {"name": "r²SCAN supercell, relaxed in a fixed cell", "program": "dft", "known_error": "In 25 pure metals the vacancy's energy was 0.3 eV from the measured one on average and up to 1.1 eV off; no alloy or metallic compound was checked, and of magnetic compounds only two oxides, whose O vacancies were 0.3 and 0.9 eV too high."}, "notes": ["It is in a supercell of 48 atoms that repeats every 9.9 Å.", "In the compound the chemical potential of In is at most its element's, and wherever it is lower, the vacancy costs less by as much.", "An element's sites are numbered in the order in which the structure lists them.", "The values leave out spin–orbit coupling.", "The remaining notes are on the crystal's structure and ground state.", "A real form can lie above another if it is made at high pressure or temperature. DFT can also misrank two forms, as r²SCAN puts rutile above anatase, and hcp Co above bcc."], "structure": {"origin_choice": 2, "cell": {"a": 5.361, "b": 9.902, "c": 18.063}, "sites": [["Ir", "16g", 0.125, 0.125, 0.2563], ["In", "16f", 0.125, 0.2793, 0.125], ["In", "16g", 0.125, 0.125, 0.5389]], "relaxed_in": "r²SCAN", "starting_structure": "a calculated one from the Materials Project"}, "values": {"formation_energy_with_its_atom_put_in_its_element_eV": 1.55, "the_same_with_no_atom_moved_eV": 2.06, "element_as": "tetragonal In (space group I4/mmm)", "change_of_net_moment_muB": 0.0}, "ground_state": {"method": "r²SCAN", "program": "dft", "energy_above_hull_meV_per_atom": 29, "magnetic_order": "none"}, "notes_on_the_results": {"notes": ["Of the sites that DFT relaxed, the cheapest is In2.", "Relaxing moves the nearest atoms: 4 Ir by 0.11 Å outwards on average; 3 In by between 0.33 Å inwards and 0.14 Å outwards.", "A learned potential (PET-OMat) gave DFT its first guesses, and found no other low minimum by pushing the atoms around this vacancy. From the undistorted crystal, DFT reached the same energy. Also relaxed: In1, 0.10 eV higher (its largest move is In's 0.40 Å).", "The remaining notes are on the crystal's structure and ground state.", "The crystal lies 29 meV per atom above another structure of this formula, one from Alexandria in space group Fm-3m."]}, "run_times": {"this_property": ["The learned potential PET-OMat, relaxations of a supercell with a vacancy (47 atoms, 2 defect positions): 26 s on 16 vCPUs (AMD EPYC).", "r²SCAN relaxation in a fixed cell, 5 runs (3×3×3 k-mesh): from 5.1 min (47 atoms, 7 steps) to 8.2 min (47 atoms, 6 steps) on 16 vCPUs (AMD EPYC), summing to 32 min.", "r²SCAN single point, 13 runs: from 61 s (47 atoms, 3×3×3 k-mesh) to 10 min (47 atoms, 144 k-points) on 16 vCPUs (AMD EPYC), summing to 48 min.", "r²SCAN single point (12 atoms, 108 k-points): 11 s on 4 vCPUs (AMD EPYC).", "Together these used 22 vCPU-hours.", "Its runs, timed or not, include those on the perfect crystal, but not any shared ones behind its element's energy."]}}